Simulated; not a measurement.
{"formula": "Tl2TbDyS4", "space_group": "P2/m", "property": "band gap", "method": {"name": "HSE06, without phonons or spin–orbit coupling, but for the values that name the coupling", "program": "our DFT code", "known_error": "In our tests on six semiconductors with 4f electrons in the core, HSE06's gap was narrower than the measured one, mostly an edge of absorption, by 0.35 eV on average and by up to 0.6."}, "notes": ["Real 4f levels can lie within the gap, and absorb light below it.", "Coordinates of k are in the reciprocal axes of the conventional cell.", "The remaining notes are on the crystal's structure and ground state.", "Tb and Dy are calculated as trivalent, with their 4f electrons held in the core, so those moments and levels are left out. Their PAW files are pslibrary's, regenerated with an added f projector that was set by agreement with VASP.", "The ground state's values with spin–orbit coupling are our DFT code's without it, plus the changes that VASP finds in r²SCAN, since our DFT code can't add it with our PAW files that hold 4f electrons in the core."], "caution": "The crystal's structure or ground state is in some doubt; see the notes after the results.", "structure": {"cell": {"a": 6.919, "b": 3.995, "c": 7.805, "beta": 107.19}, "sites": [["Tl", "1a", 0, 0, 0], ["Tl", "1e", 0.5, 0.5, 0], ["Tb", "1f", 0, 0.5, 0.5], ["Dy", "1g", 0.5, 0, 0.5], ["S", "2m", 0.2348, 0, 0.7007], ["S", "2n", 0.2678, 0.5, 0.2998]], "relaxed_in": "r²SCAN+rVV10", "starting_structure": "a calculated one from the Alexandria database"}, "values": {"band_gap_eV": 2.06, "gap_type": "indirect", "valence_top_at": "zone-boundary point k = (0, 0, 0.5)", "conduction_bottom_at": "zone-boundary point k = (0.5, 0.5, −0.5)", "least_direct_gap_eV": 2.34, "least_direct_gap_at": "zone-boundary point k = (0, 0, 0.5)", "band_gap_with_spin_orbit_eV": 1.94, "least_direct_gap_with_spin_orbit_eV": 2.32}, "ground_state": {"method": "r²SCAN+rVV10", "program": "our DFT code", "energy_above_hull_meV_per_atom": 0, "band_gap_eV": 1.73, "band_gap_with_spin_orbit_eV": 1.61, "magnetic_order_without_4f_moments": "none"}, "notes_on_the_results": {"notes": ["The gap with spin–orbit coupling is HSE06's, less the 0.12 eV that the coupling takes from the gap in VASP's r²SCAN on this structure. That is only an estimate, and may be too wide, since VASP's band edges weren't searched for. The least direct gap with it is estimated in the same way. The coupling can't be added in our DFT code, since our PAW files with 4f electrons in the core are only scalar-relativistic.", "The remaining notes are on the crystal's structure and ground state.", "The ground state's band edges weren't searched for again with spin–orbit coupling, so its gap with that may be too wide."]}, "run_times": {"this_property": ["Our DFT code, HSE06 single point with band energies (8 atoms, 50 k-points, bands at 3 k-points): 80 s on 16 vCPUs (Intel Xeon)."]}}